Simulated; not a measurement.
{"material": "amorphous SiO₂/largely crystalline HfO₂ with an oxide layer of 50% Be and 50% V, at 10.9×10¹⁴ cations/cm²", "family": "thinner and thicker dipole layers between amorphous silica and largely crystalline hafnia", "design": {"dopant": "V", "codopant": "Be", "share": 50, "cations": 12}, "added_cations_1e14_per_cm2": {"Be": 5.44, "V": 5.44}, "method": "Learned potentials made this structure. NEP89 quenched the two films, and PET-MAD relaxed them, and then, with every mass set to 25 u, melted the middle of the stack at 5000 K, held it at 3200 K for 4.5 ps, cooled it to 1400 K in 9 ps and then to 100 K, and relaxed it. r²SCAN at 500 eV (PAW, Γ point, dipole correction) then relaxed it for up to 12 steps, towards 0.12 eV/Å. Atoms tagged 0 stayed where the potentials put them, and those tagged 2 moved as one body. The undoped stacks' and crystalline oxides' values were calculated beforehand in the DFT code, with the same PAW files. A threshold shift is the vacuum step of a blank, which is the same stack with a layer of HfO₂, less this stack's. The blank's layer has as many cations as this one. What HSE06 adds to the blank is taken from a blank with eight. No cell was tested for whether bonds still join the silica to the hafnia.", "check_against_measurements": "At this dose the method failed its check. With La, Al and Y, mean shifts from the blank were 0.37 V off, where predicting no shift gives 0.29, though the three came out in the measured order. From the stack with no layer, which wasn't the check's zero, they were 0.20 V off. The measured values were interpolated or scaled from other doses, and the other elements and quantities are unchecked at this one. No measured shift was compared for Be. No measured shift was compared for V.", "limits": "There is no silicon channel, gate metal or fixed charge, and the layer was put at the interface by hand. The potentials have no explicit long-range electrostatics. PET-MAD's energies favour large dipoles more than r²SCAN's do, so it probably exaggerates differences between layers. The slab's free faces can set its gap. The melt's height is fixed by an assumed volume for each oxide, which the added thickness mostly repeats.", "note": "This is one small glass. Its step scatters from glass to glass by 0.6 to 1.2 V, depending on the layer, so only the mean of many is a prediction. A state's shares are as the DFT code divides it among the atoms, and another division would give other shares.", "zero_of_the_shifts": "The blank only adds HfO₂ to HfO₂, which should shift nothing, yet its vacuum step lies 0.41 ± 0.05 V from that of the stack with no layer, for an unknown cause. So the zero of these shifts is unsure by about that much, and those from the blank were mostly more negative than the measured ones. This layer's mean shift is negative from the blank and positive from the stack with no layer, so the calculation doesn't show which way it moves a threshold.", "threshold_shift_of_all_cells_V": {"mean": -0.042, "standard_error": 0.078, "cells": 124, "mean_from_the_stack_with_no_layer": 0.357}, "r2SCAN": {"vacuum_step_hafnia_less_silica_eV": -1.022, "slab_gap_eV": 1.719, "highest_filled_state_shares": {"O": 0.94, "Si": 0.03, "Hf": 0.0, "V": 0.0, "Be": 0.02}, "lowest_empty_state_shares": {"O": 0.27, "Si": 0.02, "Hf": 0.01, "V": 0.71, "Be": 0.0}, "threshold_shift_V": -1.107, "largest_force_left_eV_per_angstrom": 0.041, "dopants": {"Be": {"effective_coordination_number": 3.17, "oxygen_bond_angstrom": 1.576, "share_of_its_oxygens_on_Si": 0.53, "share_of_its_oxygens_on_Hf": 0.35}, "V": {"effective_coordination_number": 3.98, "oxygen_bond_angstrom": 1.727, "share_of_its_oxygens_on_Si": 0.21, "share_of_its_oxygens_on_Hf": 0.67}}, "Si_O_Si_bridges": 40, "oxygens_on_one_Si": 16, "O_O_bonds": 0}, "structure_from_the_learned_potentials": {"cell_angstrom": [10.5, 10.5, 30.0], "elements": "O Si O O O O O O O O O O O Si Si Si O O Si Si O O O O Si Si O Si Si O Si O Si O O O O Si O Si Si O O O Si O O O O O Si O O O O O O O Si O Si O Si O O Si Si Si Si O O O O Hf O O O Hf O O O Hf O O Hf O O Hf Hf O O Hf O O O O Hf O O O O Hf Hf O Hf O Hf Hf O Hf O O O Hf O O Hf O O Hf O O O Hf Hf O Hf O O O O Hf Hf O O Hf O O O O O Hf O O O O V V O O Be O O O O Be O O O O O V O V Be V Be O O O O Be V O Be O O", "tags": "100110001110111100110010000011100110110001111101011010011110000111001100121121222111221122211111122121222221211212221121221121112212211221112221111111111111111111111111111111111", "positions_angstrom": [[0.646, 6.972, 12.892], [8.002, 7.991, 6.119], [7.133, 3.147, 7.49], [7.657, 6.655, 9.735], [6.01, 10.472, 15.555], [8.863, 3.274, 5.582], [6.727, 7.056, 5.732], [1.797, 2.548, 8.569], [8.028, 7.674, 14.688], [7.252, 6.143, 12.495], [2.017, 6.376, 10.801], [3.029, 1.208, 6.655], [8.975, 0.166, 11.183], [7.431, 10.166, 11.469], [0.995, 2.881, 12.221], [0.673, 5.936, 11.632], [7.755, 9.486, 5.458], [6.931, 1.698, 5.233], [6.274, 4.752, 13.007], [2.679, 9.336, 11.667], [6.109, 5.636, 7.865], [7.339, 0.576, 7.594], [0.416, 2.422, 10.733], [2.779, 5.827, 8.471], [5.842, 5.8, 6.278], [6.678, 1.872, 8.36], [9.803, 2.257, 8.038], [6.895, 0.259, 6.035], [4.953, 9.212, 9.537], [9.736, 4.518, 19.481], [4.559, 10.202, 16.264], [10.271, 7.116, 8.25], [10.006, 3.238, 6.72], [7.587, 8.775, 12.291], [6.998, 3.664, 12.039], [5.298, 10.439, 6.037], [4.86, 6.062, 10.205], [6.393, 2.263, 11.456], [10.113, 4.796, 7.165], [2.876, 5.554, 6.871], [8.895, 7.682, 8.909], [6.957, 2.142, 9.924], [6.861, 0.944, 12.275], [6.24, 9.92, 10.31], [7.171, 7.647, 13.368], [0.226, 2.092, 13.348], [8.03, 8.326, 7.704], [3.28, 4.105, 10.485], [1.516, 6.285, 6.286], [0.238, 7.864, 15.381], [10.265, 9.916, 10.509], [4.183, 9.732, 8.203], [4.805, 2.351, 11.657], [0.881, 2.665, 6.07], [4.234, 6.1, 6.148], [9.404, 8.633, 10.038], [1.082, 9.406, 11.324], [3.715, 8.838, 10.511], [3.232, 5.587, 10.007], [3.01, 3.944, 6.678], [10.464, 6.344, 6.826], [6.355, 4.455, 5.463], [4.367, 0.51, 7.241], [9.731, 6.047, 10.933], [0.343, 0.297, 9.285], [6.025, 6.515, 9.194], [2.219, 2.569, 6.989], [7.271, 3.165, 5.877], [0.439, 1.925, 9.201], [5.662, 7.991, 8.792], [9.401, 7.14, 5.82], [5.075, 1.674, 8.143], [7.425, 1.819, 21.168], [9.142, 10.089, 24.339], [3.869, 2.182, 21.15], [3.001, 6.467, 14.772], [5.642, 8.625, 22.945], [8.845, 5.909, 20.641], [2.142, 0.848, 22.759], [2.143, 3.373, 22.947], [7.392, 0.882, 24.714], [4.044, 8.68, 19.403], [3.678, 1.005, 16.412], [7.163, 2.019, 16.97], [7.391, 7.507, 23.235], [3.89, 6.133, 24.706], [5.413, 2.399, 19.186], [8.979, 7.695, 16.554], [2.142, 10.09, 24.34], [3.893, 8.941, 24.766], [9.14, 0.842, 22.756], [0.177, 8.54, 19.691], [2.159, 7.854, 19.39], [6.38, 4.609, 14.596], [0.478, 5.232, 14.92], [7.239, 4.76, 20.534], [2.289, 2.327, 16.988], [3.892, 0.883, 24.71], [2.142, 8.623, 22.948], [5.639, 7.1, 19.001], [5.643, 6.099, 22.754], [2.071, 1.263, 20.348], [3.892, 2.258, 23.24], [9.142, 3.368, 22.95], [5.642, 4.842, 24.336], [7.389, 3.692, 24.765], [3.89, 7.509, 23.237], [4.535, 4.993, 15.379], [7.391, 8.941, 24.762], [5.571, 0.904, 20.594], [0.334, 2.178, 21.093], [0.393, 3.69, 24.765], [3.238, 3.668, 15.884], [5.643, 10.091, 24.339], [9.144, 8.62, 22.947], [0.389, 6.131, 24.715], [9.193, 1.03, 20.588], [3.978, 4.749, 20.334], [9.145, 6.092, 22.754], [7.298, 8.774, 19.417], [2.136, 6.097, 22.756], [3.893, 3.692, 24.765], [9.522, 1.271, 18.53], [2.337, 6.131, 20.575], [0.392, 7.503, 23.24], [7.296, 7.306, 21.126], [5.652, 5.844, 20.67], [3.956, 7.273, 21.093], [0.393, 8.939, 24.767], [7.391, 6.134, 24.706], [2.607, 2.73, 12.482], [2.142, 4.841, 24.338], [7.391, 2.255, 23.24], [8.885, 9.576, 20.347], [8.478, 1.564, 14.661], [0.392, 2.255, 23.239], [5.642, 3.375, 22.945], [0.374, 6.947, 21.057], [3.58, 10.464, 20.042], [2.953, 8.218, 12.872], [5.645, 0.849, 22.758], [9.142, 4.84, 24.339], [0.39, 0.88, 24.711], [8.722, 10.201, 16.435], [0.735, 10.21, 20.548], [3.78, 9.256, 15.107], [0.268, 4.84, 18.146], [7.57, 0.822, 15.86], [10.213, 6.171, 17.277], [5.527, 7.802, 13.398], [3.562, 1.583, 12.188], [0.567, 3.477, 17.209], [10.354, 9.07, 17.756], [7.647, 6.022, 16.803], [5.68, 9.33, 20.462], [8.28, 6.135, 11.159], [4.533, 9.271, 17.577], [7.202, 8.33, 17.445], [0.792, 4.472, 12.251], [6.941, 0.394, 19.047], [3.219, 0.174, 12.265], [6.149, 6.63, 17.174], [1.462, 0.637, 18.197], [10.432, 0.38, 17.424], [3.805, 3.71, 11.857], [1.064, 6.644, 14.555], [6.53, 1.744, 18.346], [8.951, 7.336, 19.206], [5.26, 5.129, 17.28], [0.412, 1.222, 15.937], [2.766, 2.653, 18.924], [10.066, 1.676, 14.597], [3.982, 7.878, 14.185], [1.744, 5.264, 18.903], [4.08, 3.167, 19.757], [5.239, 7.042, 15.732], [4.647, 4.78, 12.86]]}, "structure_after_r2SCAN": {"cell_angstrom": [10.5, 10.5, 30.0], "elements": "O Si O O O O O O O O O O O Si Si Si O O Si Si O O O O Si Si O Si Si O Si O Si O O O O Si O Si Si O O O Si O O O O O Si O O O O O O O Si O Si O Si O O Si Si Si Si O O O O Hf O O O Hf O O O Hf O O Hf O O Hf Hf O O Hf O O O O Hf O O O O Hf Hf O Hf O Hf Hf O Hf O O O Hf O O Hf O O Hf O O O Hf Hf O Hf O O O O Hf Hf O O Hf O O O O O Hf O O O O V V O O Be O O O O Be O O O O O V O V Be V Be O O O O Be V O Be O O", "tags": "100110001110111100110010000011100110110001111101011010011110000111001100121121222111221122211111122121222221211212221121221121112212211221112221111111111111111111111111111111111", "positions_angstrom": [[0.602, 7.044, 12.863], [8.002, 7.991, 6.119], [7.133, 3.147, 7.49], [7.643, 6.668, 9.737], [5.841, 10.559, 15.531], [8.863, 3.274, 5.582], [6.727, 7.056, 5.732], [1.797, 2.548, 8.569], [7.918, 7.736, 14.665], [7.177, 6.175, 12.496], [1.987, 6.394, 10.787], [3.029, 1.208, 6.655], [8.956, 0.186, 11.153], [7.414, 10.184, 11.44], [0.939, 2.927, 12.225], [0.644, 5.975, 11.632], [7.755, 9.486, 5.458], [6.931, 1.698, 5.233], [6.196, 4.78, 13.011], [2.667, 9.343, 11.681], [6.109, 5.636, 7.865], [7.339, 0.576, 7.594], [0.381, 2.48, 10.724], [2.779, 5.827, 8.471], [5.842, 5.8, 6.278], [6.678, 1.872, 8.36], [9.803, 2.257, 8.038], [6.895, 0.259, 6.035], [4.937, 9.216, 9.54], [9.605, 4.627, 19.437], [4.39, 10.251, 16.221], [10.271, 7.116, 8.25], [10.006, 3.238, 6.72], [7.592, 8.778, 12.231], [6.933, 3.686, 12.055], [5.298, 10.439, 6.037], [4.844, 6.06, 10.202], [6.351, 2.278, 11.462], [10.113, 4.796, 7.165], [2.876, 5.554, 6.871], [8.895, 7.682, 8.909], [6.925, 2.163, 9.928], [6.833, 0.951, 12.26], [6.226, 9.946, 10.282], [7.09, 7.698, 13.327], [0.122, 2.167, 13.34], [8.03, 8.326, 7.704], [3.243, 4.112, 10.482], [1.516, 6.285, 6.286], [0.11, 7.968, 15.349], [10.26, 9.932, 10.509], [4.183, 9.732, 8.203], [4.762, 2.357, 11.668], [0.881, 2.665, 6.07], [4.234, 6.1, 6.148], [9.418, 8.643, 10.022], [1.071, 9.434, 11.331], [3.7, 8.857, 10.514], [3.21, 5.596, 10.012], [3.01, 3.944, 6.678], [10.464, 6.344, 6.826], [6.355, 4.455, 5.463], [4.367, 0.51, 7.241], [9.69, 6.049, 10.947], [0.353, 0.322, 9.3], [6.01, 6.516, 9.193], [2.219, 2.569, 6.989], [7.271, 3.165, 5.877], [0.434, 1.946, 9.207], [5.648, 7.992, 8.8], [9.401, 7.14, 5.82], [5.075, 1.674, 8.143], [7.232, 1.865, 21.12], [8.944, 10.132, 24.299], [3.681, 2.243, 21.105], [2.892, 6.514, 14.78], [5.444, 8.668, 22.906], [8.659, 5.99, 20.588], [1.944, 0.891, 22.719], [1.944, 3.416, 22.908], [7.194, 0.925, 24.675], [3.849, 8.746, 19.365], [3.489, 1.039, 16.389], [7.018, 2.096, 16.944], [7.193, 7.55, 23.196], [3.692, 6.176, 24.667], [5.222, 2.461, 19.13], [8.858, 7.792, 16.526], [1.944, 10.133, 24.301], [3.695, 8.984, 24.727], [8.942, 0.886, 22.716], [-0.017, 8.618, 19.662], [1.962, 7.937, 19.373], [6.265, 4.626, 14.602], [0.335, 5.336, 14.885], [7.059, 4.846, 20.452], [2.122, 2.385, 16.951], [3.694, 0.926, 24.671], [1.944, 8.666, 22.908], [5.484, 7.192, 18.958], [5.444, 6.142, 22.714], [1.884, 1.337, 20.317], [3.694, 2.301, 23.2], [8.944, 3.411, 22.911], [5.444, 4.885, 24.296], [7.191, 3.736, 24.726], [3.692, 7.552, 23.198], [4.411, 5.033, 15.376], [7.193, 8.984, 24.722], [5.373, 0.966, 20.55], [0.145, 2.255, 21.049], [0.195, 3.733, 24.726], [3.112, 3.709, 15.87], [5.445, 10.134, 24.299], [8.945, 8.663, 22.908], [0.191, 6.174, 24.676], [9.015, 1.085, 20.566], [3.796, 4.813, 20.295], [8.947, 6.135, 22.715], [7.095, 8.852, 19.377], [1.938, 6.14, 22.717], [3.694, 3.735, 24.725], [9.324, 1.324, 18.492], [2.145, 6.197, 20.53], [0.193, 7.546, 23.201], [7.109, 7.374, 21.083], [5.466, 5.91, 20.62], [3.767, 7.331, 21.042], [0.194, 8.982, 24.727], [7.193, 6.177, 24.667], [2.549, 2.732, 12.483], [1.943, 4.884, 24.299], [7.193, 2.298, 23.201], [8.683, 9.635, 20.315], [8.326, 1.645, 14.618], [0.194, 2.298, 23.2], [5.444, 3.418, 22.905], [0.171, 7.022, 21.019], [3.372, 10.523, 19.979], [2.905, 8.194, 12.847], [5.446, 0.892, 22.719], [8.944, 4.883, 24.299], [0.192, 0.923, 24.671], [8.547, 10.27, 16.393], [0.518, 10.296, 20.512], [3.627, 9.294, 15.069], [0.127, 4.928, 18.09], [7.407, 0.907, 15.82], [10.075, 6.273, 17.233], [5.468, 7.952, 13.329], [3.519, 1.59, 12.206], [0.418, 3.569, 17.144], [10.185, 9.146, 17.723], [7.502, 6.1, 16.785], [5.477, 9.4, 20.438], [8.239, 6.16, 11.176], [4.365, 9.305, 17.527], [7.021, 8.413, 17.382], [0.793, 4.524, 12.272], [6.728, 0.44, 18.983], [3.214, 0.173, 12.293], [6.025, 6.761, 17.116], [1.273, 0.706, 18.171], [10.253, 0.458, 17.39], [3.755, 3.722, 11.856], [0.959, 6.739, 14.544], [6.344, 1.802, 18.304], [8.758, 7.413, 19.136], [5.069, 5.279, 17.26], [0.228, 1.297, 15.904], [2.579, 2.724, 18.886], [9.909, 1.756, 14.568], [3.937, 7.9, 14.188], [1.611, 5.368, 18.818], [3.896, 3.229, 19.712], [5.151, 7.106, 15.608], [4.573, 4.818, 12.824]]}, "run_times": ["melt and quench of 2 cells with the learned potential PET-MAD, 64 runs (177 atoms): 2,160 to 5,797 s each on 4 vCPUs (AMD EPYC, Intel Xeon).", "r²SCAN relaxation, 128 runs (177 atoms): 133 to 955 s each on 16 vCPUs (AMD EPYC, Intel Xeon).", "HSE06 single point, 4 runs (177 atoms): 702 to 1,275 s each on 16 vCPUs (AMD EPYC, Intel Xeon)."]}